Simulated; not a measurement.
{"formula": "K2NbCl6", "space_group": "P4/mnc", "property": "Bader charges", "method": {"name": "r²SCAN+rVV10, with Bader's analysis of the density", "program": "our DFT code", "known_error": "In our tests on over 100 crystals, our DFT code's and VASP's mean charges of an element differed by 0.01 e in the median, and by about 0.3 e at most, in perchlorates, where our DFT code's match a calculation with all the electrons."}, "notes": ["A Bader charge is not an oxidation state: in a salt it's usually smaller, and in an alloy it also counts how the atoms share the space.", "Our own script averages the atoms' charges, and gives any maximum of the density on a bond between two like atoms of a non-metal or metalloid to those atoms.", "The remaining notes are on the crystal's structure and ground state.", "Without a U, the gap in r²SCAN+rVV10 of a compound with moments on an open d shell can be several times too narrow.", "r²SCAN+rVV10 can choose the wrong magnetic order, or give one to a crystal that really has none."], "caution": "The crystal's structure or ground state is in some doubt; see the notes after the results.", "values": {"mean_charges_e": {"K": 0.88, "Nb": 2.2, "Cl": -0.66}, "mean_basin_volumes_Å3": {"K": 21.4, "Nb": 11.9, "Cl": 30.4}}, "structure": {"cell": {"a": 6.758, "c": 10.37}, "sites": [["K", "4d", 0, 0.5, 0.25], ["Nb", "2a", 0, 0, 0], ["Cl", "4e", 0, 0, 0.2363], ["Cl", "8h", 0.1974, 0.2962, 0]], "relaxed_in": "r²SCAN+rVV10", "starting_structure": "a calculated one from the Materials Project"}, "ground_state": {"method": "r²SCAN+rVV10", "program": "our DFT code", "energy_above_hull_meV_per_atom": 0, "magnetic_order": "ferromagnetic", "kind_of_order_is_decided_in_this_method": false}, "notes_on_the_results": {"notes": ["The remaining notes are on the crystal's structure and ground state.", "The magnetic order is undecided, since the lowest states are too close to rank with confidence.", "A distortion to a lower symmetry strains the crystal by up to 0.5% and shifts atoms by up to 0.01 Å, which is averaged out in the structure that is given."]}, "run_times": {"this_property": ["Our DFT code, r²SCAN+rVV10 single point with Bader charges (18 atoms, 90 k-points, spin-polarised): 45 s on 16 vCPUs (AMD EPYC)."]}}